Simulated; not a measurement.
{"formula": "NaP5", "space_group": "Pnma", "property": "electric field gradients and quadrupole couplings", "method": {"name": "r²SCAN", "program": "dft", "known_error": "In our tests on 74 crystals, 83 quadrupole couplings of various elements lay typically 10% from the measured ones, and within 25% four times in five, though small ones can be far off."}, "notes": ["The gradients are for atoms at rest. Vzz is the tensor's principal value of largest size. A coupling is the size of eQVzz/h, for the isotope's tabulated quadrupole moment Q (Stone, IAEA, INDC(NDS)-0833, 2021). A site's number counts its element's sites in the structure's order.", "The remaining notes are on the crystal's structure and ground state.", "The measured crystal that matches it was made under high pressure, and may be only metastable at normal pressure.", "The gap in r²SCAN is typically 20 to 30% too narrow, by our tests."], "caution": "Some of these results are doubtful; see the notes after them.", "values": {"sites": {"Na": {"Vzz_1e21_V_per_m2": -0.73, "asymmetry": 0.22, "Vzz_axis": "at 25° to its shortest bond (to P)", "isotope": "23Na", "quadrupole_coupling_size_MHz": 1.84, "highest_NQR_line_MHz": 0.928}, "P1": {"Vzz_1e21_V_per_m2": -9.23, "asymmetry": 0.13}, "P2": {"Vzz_1e21_V_per_m2": -9.88, "asymmetry": 0.1}, "P3": {"Vzz_1e21_V_per_m2": -11.0, "asymmetry": 0.91}, "P4": {"Vzz_1e21_V_per_m2": -7.71, "asymmetry": 0.12}}}, "structure": {"cell": {"a": 10.988, "b": 6.54, "c": 7.042}, "sites": [["Na", "4c", 0.0745, 0.25, 0.0948], ["P", "4c", 0.1898, 0.25, 0.479], ["P", "4c", 0.3136, 0.25, 0.9336], ["P", "4c", 0.36, 0.25, 0.6329], ["P", "8d", 0.0827, 0.513, 0.5919]], "relaxed_in": "r²SCAN", "starting_structure": "a measured one from the Crystallography Open Database"}, "ground_state": {"method": "r²SCAN", "program": "dft", "energy_above_hull_meV_per_atom": 10, "magnetic_order": "none"}, "notes_on_the_results": {"notes": ["Where the asymmetry is near 1, Vzz's sign and axis say little."]}, "run_times": {"this_property": ["r²SCAN single point with electric field gradients (24 atoms, 72 k-points): 21 s on 4 vCPUs (AMD EPYC)."]}}